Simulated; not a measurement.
{"formula": "Rh2Te2IBr", "space_group": "Cm", "property": "band gap", "method": {"name": "HSE06, without phonons or spin–orbit coupling, but for the values that name the coupling", "program": "dft", "known_error": "In our tests on 13 compounds of Ru, Rh or Os without moments, to which it gave under 2.3 eV, HSE06's gap was always wider than the measured one, by 0.35 eV on average."}, "notes": ["HSE06's band edges were sought on its k-mesh, at points where the ground state's bands lie at or near their edges, and where its own levels pointed to a narrower gap. So a place that symmetry doesn't fix is usually taken from those bands, and is only rough.", "The change that spin–orbit coupling makes to the gap is from HSE06 made self-consistent with it.", "Coordinates of k are in the reciprocal axes of the conventional cell."], "structure": {"cell": {"a": 14.212, "b": 3.803, "c": 6.88, "beta": 121.04}, "sites": [["Rh", "2a", 0, 0, 0], ["Rh", "2a", 0.5003, 0, 0.4924], ["Te", "2a", 0.1064, 0, 0.4357], ["Te", "2a", 0.3904, 0, 0.051], ["I", "2a", 0.6288, 0, 0.9579], ["Br", "2a", 0.8819, 0, 0.5456]], "relaxed_in": "r²SCAN+rVV10", "starting_structure": "a calculated one from the Open Quantum Materials Database"}, "values": {"band_gap_eV": 1.2, "gap_type": "indirect", "valence_top_at": "zone-boundary point k = (0, 0, 0.5)", "conduction_bottom_at": "near k = (1.01, 0.26, −0.29)", "least_direct_gap_eV": 1.24, "least_direct_gap_at": "zone-boundary point k = (0, 0, 0.5)", "band_gap_with_spin_orbit_eV": 1.05, "least_direct_gap_with_spin_orbit_eV": 1.09}, "ground_state": {"method": "r²SCAN+rVV10", "program": "dft", "energy_above_hull_meV_per_atom": 9, "band_gap_eV": 0.64, "band_gap_with_spin_orbit_eV": 0.53, "magnetic_order": "none"}, "notes_on_the_results": {"notes": ["The coupling changes the ground state's gap by at most a third, and on average narrows its direct gaps by under a third of the least one, so the bands are taken not to be inverted by it."]}, "run_times": {"this_property": ["HSE06 single point with band energies, 2 runs (6 atoms): 19 s (108 k-points, bands at 7 k-points) and 23 s (80 k-points, bands at 6 k-points) on 16 vCPUs.", "HSE06+SOC single point with band energies (6 atoms, 80 k-points, bands at 3 k-points): 2.4 min on 16 vCPUs (AMD EPYC).", "Together these used 49 vCPU-minutes."]}}